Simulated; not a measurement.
{"formula": "MgRh5Al6", "space_group": "Immm", "property": "optical response and colour of a metal", "method": {"name": "r²SCAN", "program": "dft", "known_error": "In our tests on 21 metals, its reflectance near 633 nm missed the measured one by 4 percentage points in the median, but by 19 to 28 in copper, TiN and AuAl₂, and in an earlier test by 38 in VN."}, "notes": ["The spectrum is that of independent particles, without local fields or spin–orbit coupling. The free electrons' damping isn't calculated, but taken as 0.1 eV. The transitions between bands are smeared by 0.1 eV, and their lifetimes, which would smooth peaks and dips, are left out.", "A reflectance is a flat surface's at normal incidence, and the colour is that of its mirror reflection in daylight. They and ε are means over polarisations. The film is free-standing and has that mean ε, and the sunlight is AM1.5G. The sphere is far smaller than the wavelength, and a value for a range is a mean over photon energy. The dip is the lowest clear local minimum from 390 to 750 nm, and its place is only rough.", "The lowest plasmon is taken as the first energy at which ε₁ rises through zero with an ε₂ under 2, or under 5 if that zero is sharp. The strongest peak of energy loss can lie far higher. Over 8 eV ε₁ often grazes zero, so the plasmon can be many eV wide, and another zero could have counted. Its energy hasn't been tested against measurement."], "structure": {"cell": {"a": 4.266, "b": 6.011, "c": 12.852}, "sites": [["Mg", "2a", 0, 0, 0], ["Rh", "2d", 0.5, 0, 0.5], ["Rh", "4i", 0, 0, 0.3337], ["Rh", "4j", 0.5, 0, 0.1618], ["Al", "4h", 0, 0.2343, 0.5], ["Al", "8l", 0, 0.2587, 0.1732]], "relaxed_in": "r²SCAN", "starting_structure": "a calculated one from the Alexandria database"}, "values": {"unscreened_plasma_energy_of_free_electrons_eV": 3.84, "least_unscreened_plasma_energy_over_polarisations_eV": 3.52, "polarisation_of_plasmon_and_onset": "along a", "lowest_plasmon_eV": 19.73, "interband_onset_eV": null, "reflectance_percent": {"450 nm": 34, "550 nm": 42, "633 nm": 52, "650 nm": 54}, "permittivity_at_633_nm": {"ε1": -3.5, "ε2": 10}, "dip_in_reflectance": {"wavelength_nm": 420, "reflectance_percent": 33}, "interband_ε2": {"0.5 eV": 52, "0.75 eV": 48, "1 eV": 45, "1.25 eV": 31, "1.5 eV": 18, "2 eV": 9.7, "3 eV": 8.4, "5 eV": 6.8}, "plasmonic_quality_−ε1/ε2_at_633_nm": 0.34, "colour_CIELAB": {"L*": 72, "a*": 4, "b*": 10, "C*": 11}, "sunlight_absorbed_by_an_opaque_piece_percent": 43, "daylight_through_a_10_nm_film_percent": 42, "width_of_hyperbolic_range_eV": 0.0, "absorption_of_a_small_sphere_in_water_um2_per_um3": {"400 to 700 nm": 22, "700 to 1350 nm": 5.6}, "mean_interband_ε2_from_800_to_2500_nm": 39}, "ground_state": {"method": "r²SCAN", "program": "dft", "energy_above_hull_meV_per_atom": 62, "magnetic_order": "none"}, "notes_on_the_results": {"notes": ["The free electrons' plasma energy is 3.84 eV (4.2 along a, 3.8 along b and 3.5 along c). The plasmon is given for light polarised along a, where the crystal conducts best. That polarisation's ε₁ first rises through zero at 2.44 eV, but with an ε₂ of 7.4 that is too damped to count as a plasmon. The lowest zero that is sharp, or has little loss, is the plasmon at 19.73 eV.", "Up to 8 eV, the mean ε₂ of the transitions between bands has a local peak of 11 at 3.4 eV. For light polarised along a, the ε₂ of the transitions between bands is already over 1 at 0.3 eV, the lowest energy that is looked at, so no onset is given. A clear window, in which it stays under 1 just above the plasmon, is looked for only where the plasmon lies under 5 eV.", "At 633 nm, depending on the polarisation, it reflects 57% along a, 47% along b and 51% along c, a contrast of 10 points.", "The absorption of a small sphere of it in water has no strong, clear peak between 0.5 and 5 eV. The sphere's plasmon needs ε₁ near −3.5 and a small ε₂.", "From 7.21 eV to 7.77 eV, ε₁ is negative for one polarisation and positive for another, and that is the widest of several such stretches. But to count as hyperbolic it has to be larger in size than ε₂ in both, and no such range is 0.05 eV wide. Within that stretch it comes nearest at 7.44 eV, where ε is 0.46 + 7.2i along a, −0.53 + 7.7i along b and 0.14 + 7.6i along c."]}, "run_times": {"this_property": ["r²SCAN single point with independent-particle optics (12 atoms, 432 k-points, 135 bands, k·p interpolation between the k-points): 2.8 min on 4 vCPUs (Intel Xeon)."]}}